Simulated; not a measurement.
{"formula": "Pb3BiV3O12", "space_group": "Cc", "property": "relaxed structure and ground state", "method": {"name": "PBE+U (U = 2.4 eV on V)", "program": "dft", "in_general": "The crystal is relaxed with density functional theory in a plane-wave PAW code, using PBE+U, with spin. That is PBE, a GGA functional, with Dudarev's U of 2.4 eV on V, 2.8 eV on Cr, 3.9 eV on Mn, 3.5 eV on Fe, 3.32 eV on Co, 6.2 eV on Ni, 4.38 eV on Mo and 6.2 eV on W. DFT starts from a learned potential's guess (PET-MAD or PET-OMat) where that lies near the starting structure, and from the starting structure too where the guess goes far. A few collinear magnetic orders are tried wherever a moment survives, and the relaxation keeps the starting symmetry unless such an order, or an order of the orbitals, lowers it. All this is at 0 K, for perfectly ordered crystals, without zero-point energy, spin–orbit coupling or long-range dispersion forces. Each U acts on the metal's d orbitals, made orthogonal to its neighbours' orbitals. The values are those that Wang et al. use (2021, Sci. Rep. 11, 15496), but we refitted V's, Cr's and Fe's to measured enthalpies, since theirs act on other orbitals and are too strong on these. With a U the d electrons can settle in several states. So where a magnetic ion's electrons have a choice of orbitals, or a magnet has little or no gap, the DFT code searches for the lowest state within the cell. Where its orbitals have less symmetry than the crystal, the atoms are free to follow.", "caveats": ["Spin–orbit coupling, which is left out, may narrow this gap. In our tests on 266 insulators with bismuth, pooled over methods from PBE and r²SCAN to hybrids and G₀W₀, it took 0.45 eV off the gap in the median, and up to 1.7.", "The reference energies of O₂, F₂, Cl₂ and each metal with a U, and most values of U, were fitted to measured formation enthalpies, which may have included this crystal's.", "The real crystal is cubic, with Pb and Bi mixed on one site. This is an ordered model of it."]}, "values": {"volume_Å3_per_atom": 17.45, "density_g_per_cm3": 5.89, "formation_energy_eV_per_atom": -2.094, "band_gap_eV": 2.68, "least_direct_gap_eV": 2.77, "magnetic_order": "none"}, "structure": {"cell": {"a": 10.994, "b": 15.556, "c": 9.507, "beta": 125.33}, "sites": [["Pb", "4a", 0, -0.0002, 0], ["Pb", "4a", 0.0851, 0.4183, 0.3391], ["Pb", "4a", 0.089, 0.2499, 0.6719], ["Bi", "4a", 0.3411, 0.1615, 0.3391], ["V", "4a", 0.2529, 0.3721, 0.0926], ["V", "4a", 0.3148, 0.0628, 0.9629], ["V", "4a", 0.4435, 0.31, 0.7074], ["O", "4a", 0.0525, 0.119, 0.1835], ["O", "4a", 0.0704, 0.3466, 0.9178], ["O", "4a", 0.1517, 0.08, 0.7667], ["O", "4a", 0.2557, 0.3297, 0.5669], ["O", "4a", 0.2596, 0.4054, 0.2685], ["O", "4a", 0.2845, 0.0767, 0.1229], ["O", "4a", 0.3133, 0.4551, 0.0299], ["O", "4a", 0.362, 0.2809, 0.149], ["O", "4a", 0.3817, 0.0416, 0.4811], ["O", "4a", 0.4449, 0.1327, 0.9874], ["O", "4a", 0.4757, 0.207, 0.6644], ["O", "4a", 0.4904, 0.3212, 0.9129]], "relaxed_in": "PBE+U (U = 2.4 eV on V)", "starting_structure": "a calculated one from the Materials Project", "before_relaxation": {"space_group": "Cc", "cell": {"a": 11.003, "b": 15.57, "c": 9.503, "beta": 125.3}, "sites": [["Pb", "4a", 0, 0.0002, 0], ["Pb", "4a", 0.0864, 0.4191, 0.3472], ["Pb", "4a", 0.0964, 0.2487, 0.6815], ["Bi", "4a", 0.3428, 0.1626, 0.3451], ["V", "4a", 0.2538, 0.3735, 0.096], ["V", "4a", 0.3171, 0.0626, 0.9686], ["V", "4a", 0.4443, 0.3114, 0.7163], ["O", "4a", 0.055, 0.116, 0.1949], ["O", "4a", 0.0702, 0.3467, 0.9161], ["O", "4a", 0.1553, 0.0787, 0.7672], ["O", "4a", 0.2532, 0.3279, 0.5711], ["O", "4a", 0.2575, 0.405, 0.2728], ["O", "4a", 0.2792, 0.0784, 0.1244], ["O", "4a", 0.314, 0.4598, 0.0364], ["O", "4a", 0.3662, 0.2824, 0.1552], ["O", "4a", 0.3874, 0.0427, 0.491], ["O", "4a", 0.4486, 0.1339, 0.9962], ["O", "4a", 0.4806, 0.208, 0.675], ["O", "4a", 0.4862, 0.3248, 0.9222]]}}, "notes_on_the_results": {"notes": ["Relaxed Pb₃BiV₃O₁₂: space group Cc, 38 atoms in the primitive cell, 17.45 Å³ per atom, 5.89 g/cm³", "Neighbours: Pb1 has 6 O at 2.34 to 2.89 Å. Pb2 and Pb3 have 6 O (3 at 2.32 to 2.42 and 3 at 2.74 to 2.88 Å). Bi has 6 O (3 at 2.18 to 2.21 and 3 at 2.64 to 2.70 Å). V1, V2 and V3 have 4 O at 1.70 to 1.76 Å [VO₄ tetrahedron]. O1, O8 and O11 have 1 V at 1.73 to 1.74 Å, 1 Pb at 2.38 to 2.42 Å and 1 Bi at 2.64 to 2.70 Å. O2, O6 and O9 have 1 V at 1.75 to 1.76 Å, 1 Bi at 2.18 to 2.21 Å (V–O–Bi 142 to 144°) and 1 Pb at 2.86 to 2.89 Å. O3, O4, O5, O7, O10 and O12 have 1 V at 1.70 to 1.72 Å and 2 Pb (1 at 2.32 to 2.42 and 1 at 2.70 to 2.88 Å). The shortest Bi–V distance is 3.74 Å and Pb–V 3.77 Å.", "Formation energy: −2.094 eV per atom, from fcc Pb (space group Fm-3m), rhombohedral Bi (space group R-3m), V's fitted energy and O₂'s fitted energy.", "Magnetism: no moments survive from a start with parallel spins.", "Occupations of the d shells' natural orbitals, out of 1 for each spin, with U = 2.4 eV on V: V1, 0.36, 0.35, 0.33, 0.31, 0.28 in both spins; V2, 0.36, 0.35, 0.33, 0.31, 0.29 in both spins; V3, 0.35 × 3, 0.31, 0.28 in both spins.", "Band gap (PBE+U): 2.68 eV, indirect, from the zone-boundary point k = (1, 0, −0.5) to a point near k = (0, 0.54, 0). The least direct gap is 2.77 eV, at a point near k = (0.01, 1, −0.41). Spin–orbit coupling, which is left out, may narrow this gap. In our tests on 266 insulators with bismuth, pooled over methods from PBE and r²SCAN to hybrids and G₀W₀, it took 0.45 eV off the gap in the median, and up to 1.7. Here k is in the reciprocal axes of the conventional cell."]}, "run_times": {"this_calculation": ["The learned potential PET-OMat, first guess at the structure, which DFT may not use (38 atoms): 11 s on 4 vCPUs (AMD EPYC).", "PBE+U single point, 2 runs (38 atoms): 20 s (3×3×3 k-mesh, spin-polarised) and 20 s (60 k-points) on 16 vCPUs (AMD EPYC).", "PBE+U relaxation (38 atoms, 3×3×3 k-mesh, 7 steps): 22 s on 16 vCPUs (AMD EPYC).", "PBE+U single point with band energies, 3 runs (38 atoms, 60 k-points): from 28 s (bands at 15 k-points) to 51 s (bands at 62 k-points) on 16 vCPUs (AMD EPYC), summing to 1.8 min.", "Together these used 46 vCPU-minutes."]}}